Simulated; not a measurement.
{"molecule": "CrO2(OH)2", "what": "How dihydroxodioxochromium ionises, takes up an electron and breaks into ions, in the gas", "formula": "H2CrO4", "ligands": {"OH": "hydroxo"}, "about": "Each species is calculated as one molecule in vacuum, in its lowest form found. Molecules are chosen to fill series, and some have never been made.", "series": ["The ions of MO2(OH)2, in the gas", "The ions of CrO2X2, in the gas", "The ions of CrOₙ(OH)2, in the gas", "The ions of CrO2(OH)ₙ, in the gas", "Ions by the loss of O from MO2(OH)2, in the gas", "Ions by the loss of O from CrO2X2, in the gas", "Ions by the loss of O from CrO2(OH)ₙ, in the gas", "Ions by the loss of OH from MO2(OH)2, in the gas", "Ions by the loss of X from CrO2X2, in the gas", "Ions by the loss of OH from CrOₙ(OH)2, in the gas"], "method": {"program": "PySCF 2.15.1, with density fitting. Our own code converges most of its orbitals, by direct minimisation, moves the atoms, and does some of its sums in a faster order.", "structures": "Relaxed in ωB97X-D3(BJ) and def2-TZVP (def2-SVP on C and H past 12 atoms), with core potentials beyond Kr, and with diffuse s and p functions for an anion. Differences of its forces gave the harmonic vibrations. Hirshfeld's charges and spins rest on spherical, spin-restricted Hartree–Fock atoms in their ground configurations, with fractional fillings.", "search": "A neutral's shapes, conformers and spins were searched with the learned potential OrbMol-v2, and then with DFT. Each ion was relaxed in its likely spins, first in def2-SVP, from the neutral's structure, from forms that the potential proposed and, with up to 8 atoms, from stretched and bent ones. It's the lowest form that any start reached, even if its bonds changed. Other isomers weren't searched for, and may lie lower.", "energies": "Differences of single points on those structures, with all electrons and scalar relativity (X2C), in x2c-TZVPPall with diffuse s, p and d functions (on H, x2c-TZVPall with a diffuse s). Each electronic state is the lowest found in ωB97X-D3(BJ), and the other methods start from it. Open shells are unrestricted, and so is a singlet where that was found to lower it. The main method is ωB97M-V, whose VV10 term is added after convergence, and B2GP-PLYP is a double hybrid. Each species has the spin that is lowest in ωB97M-V, unless all three other functionals put another lower. PBE0, and r²SCAN more so, tend to spread a hole or an extra electron too widely, which makes such ions too stable. An anion counts only if it holds its electron, in ωB97M-V and at its own structure, since the energy of one that doesn't depends on the basis.", "CCSD(T)": "On BHandHLYP's determinant of the same state, in x2c-QZVPPall with diffuse s to f functions (on H, x2c-TZVPPall with diffuse s and p). The empty orbitals are cut to the natural ones with fillings over about 10⁻⁴, and MP2 adds the rest. The valence is correlated, with the outer core of groups 1 to 12 and the filled d shell of groups 13 and 14. It isn't extrapolated to a complete basis.", "shared_terms": "Every method's value includes the same spin–orbit shift, from two-component X2C with Boettger's screening, in a split-valence basis, with 30% exact and 70% non-collinear Slater exchange, whose spin part is scaled where a transition metal's spin would otherwise change. In tests that scaling itself lowered a state by up to 0.14 eV (2% of an ionisation energy), and which states had it isn't recorded. The shift can also miss much of a degenerate level's lowering, which matters most in small radicals of heavy metals. Adiabatic values and thresholds are for 0 K, with the same unscaled zero-point energies. Vertical ones have none. An affinity is positive where the anion lies below the neutral.", "neutrals_whose_search_was_refined_in_PBE0-D3(BJ)_in_dft": ["CrO2(OH)2", "CrO2(OH)", "OH"]}, "checks_against_measurements": ["On 24 measured vertical ionisation energies of transition metals' compounds (d⁰ and d¹⁰ halides and oxides, metallocenes and two carbonyls), ωB97M-V is off by a mean of 0.22 eV (2.3%), which passes the limit of 5% that was set beforehand, as do its trends. It had no case like this one, so this counts as unchecked.", "On 23 measured adiabatic ionisation energies of transition metals' compounds (small oxides, carbonyls, Cp compounds and three monofluorides), ωB97M-V is off by a mean of 0.22 eV (2.9%), which passes the limit of 5% that was set beforehand, as do its trends. It had no case like this one, so this counts as unchecked.", "On 36 measured adiabatic electron affinities of transition metals' compounds (mostly oxides and carbonyls, with only two halides), ωB97M-V is off by a mean of 0.20 eV (9.8%), which passes the limit of 12% that was set beforehand, as do its trends. It had no case like this one, so this counts as unchecked.", "On 14 measured vertical detachment energies (two thirds of them of metal halides' closed-shell anions), ωB97M-V is off by a mean of 0.13 eV (2.7%), but that is too few to judge. It gave no value for 1 more. Its mean signed error is -2.0%, and its largest is 0.22 eV. Its differences between related molecules are 17% off, and 5 of the 5 that are clearly not zero have the right sign. The other methods' mean errors are PBE0-D3(BJ) 11.1% on 14, r²SCAN-D4 15.0% on 14, B2GP-PLYP-D3(BJ) 5.4% on 14, CCSD(T) 1.2% on 14.", "On 16 measured thresholds of dissociative ionisation (of halomethanes, three hydrides and three carbonyls), ωB97M-V is off by a mean of 0.25 eV (2.1%), which passes the limit of 3% that was set beforehand, as do its trends. It had no case like this one, so this counts as unchecked.", "Vertical affinities and the other thresholds have no check of their own."], "check_of_the_search": "120 of these molecules, of up to 25 atoms, were drawn at random and calculated again from other starts, with twice the search. Of 63 main-group ones, 59 kept their ionisation energies and adiabatic affinity within 0.05 eV (about 0.5% of an ionisation energy), and in 1 a value changed by over 0.2 eV or only one search found the ion. Of 57 with a transition metal, 54 kept their ionisation energies and adiabatic affinity within 0.05 eV (about 0.5% of an ionisation energy), and in none a value changed by over 0.2 eV or only one search found the ion.", "check_in_a_second_code": "Psi4 1.11 repeated ωB97M-V's single points for 56 small molecules drawn at random, from its own first guess and with no search for the electronic state. Of 99 adiabatic ionisation energies and affinities, 88 agree within 0.02 eV (about 0.2% of an ionisation energy, or 1% of an affinity), and 9 differ by over 0.1 eV. In 8 of those Psi4's total energies are the higher, as they would be if it stopped in a higher state. The median difference is 0.3 meV. ", "doubts": ["Some of these results are doubtful; see the notes after them."], "ionisation": {"vertical_ionisation_energy": {"eV": {"ωB97M-V": 11.8, "PBE0-D3(BJ)": 11.61, "r²SCAN-D4": 11.45, "B2GP-PLYP-D3(BJ)": 13.61, "CCSD(T)": 12.07}, "agreement": "They agree on its sign, and span 2.16 eV (18% of ωB97M-V's).", "of_which_eV": {"spin–orbit": 0.0}}, "adiabatic_ionisation_energy": {"eV": {"ωB97M-V": 11.1, "PBE0-D3(BJ)": 10.97, "r²SCAN-D4": 10.88, "B2GP-PLYP-D3(BJ)": 12.99, "CCSD(T)": 11.44}, "agreement": "They agree on its sign, and span 2.11 eV (19% of ωB97M-V's).", "of_which_eV": {"zero-point": -0.06, "spin–orbit": 0.0}}, "the_ion's_relaxation_from_the_neutral's_structure_in_ωB97M-V_eV": -0.64, "the_orbital_that_is_emptied_in_ωB97M-V": {"percent_on": {"O 2p": 98}, "rms_radius_Å": 1.5, "without_that_electron_it_is_a": "doublet"}}, "attachment": {"vertical_electron_affinity": {"eV": {"ωB97M-V": 2.2, "PBE0-D3(BJ)": 1.99, "r²SCAN-D4": 1.38, "B2GP-PLYP-D3(BJ)": 0.63, "CCSD(T)": 1.56}, "agreement": "They agree on its sign, and span 1.57 eV (71% of ωB97M-V's).", "of_which_eV": {"spin–orbit": 0.0}}, "adiabatic_electron_affinity": {"eV": {"ωB97M-V": 2.99, "PBE0-D3(BJ)": 2.79, "r²SCAN-D4": 2.33, "B2GP-PLYP-D3(BJ)": 1.32, "CCSD(T)": 2.48}, "agreement": "They agree on its sign, and span 1.67 eV (56% of ωB97M-V's).", "of_which_eV": {"zero-point": 0.05, "spin–orbit": 0.0}}, "anion's_vertical_detachment_energy": {"eV": {"ωB97M-V": 3.94, "PBE0-D3(BJ)": 3.73, "r²SCAN-D4": 3.13, "B2GP-PLYP-D3(BJ)": 1.83, "CCSD(T)": 3.21}, "agreement": "They agree on its sign, and span 2.11 eV (54% of ωB97M-V's).", "of_which_eV": {"spin–orbit": 0.0}}, "the_ion's_relaxation_from_the_neutral's_structure_in_ωB97M-V_eV": -0.73, "the_extra_electron's_orbital_in_the_relaxed_anion_in_ωB97M-V": {"percent_on": {"Cr 3d": 65, "O 2p": 26, "beyond the free atoms' filled and partly filled shells": 5}, "rms_radius_Å": 1.2, "without_that_electron_it_is_a": "singlet"}}, "breaking": {"a_threshold_is": "The least energy that an electron has to bring, for two parts at rest in their lowest forms. An ion can appear later than that, since no barrier or rate of breaking is calculated, and attachment happens only at the molecule's resonances, which aren't calculated either. A negative threshold means that the step gives out energy. To break a bond into neutrals or an ion pair, an electron usually has to excite the molecule first, which can take several eV more than the energy given. Only the breaks that are listed were calculated, and another, such as one within a ligand or the loss of H2 or HX, may need less.", "breaks": [{"parts": [{"species": "CrO(OH)2", "name": "dihydroxooxochromium", "spins": {"CrO(OH)2": "triplet"}, "notes": ["Its ions weren't calculated here."]}, {"species": "O", "name": "oxygen atom", "spins": {"O": "triplet", "O⁺": "quartet", "O⁻": "doublet"}, "in_ωB97M-V_eV": {"adiabatic ionisation energy": 13.79, "adiabatic electron affinity": 1.47}}], "thresholds": [{"bond dissociation energy at 0 K": "CrO2(OH)2 → CrO(OH)2 + O", "eV": {"ωB97M-V": 3.83, "PBE0-D3(BJ)": 4.0, "r²SCAN-D4": 5.14, "B2GP-PLYP-D3(BJ)": 6.02, "CCSD(T)": 4.85}, "agreement": "They agree on its sign, and span 2.19 eV (57% of ωB97M-V's).", "of_which_eV": {"zero-point": -0.18, "spin–orbit": 0.0}}, {"dissociative ionisation": "e⁻ + CrO2(OH)2 → CrO(OH)2 + O⁺ + 2 e⁻", "eV": {"ωB97M-V": 17.61, "PBE0-D3(BJ)": 17.83, "r²SCAN-D4": 18.83, "B2GP-PLYP-D3(BJ)": 19.67, "CCSD(T)": 18.35}, "agreement": "They agree on its sign, and span 2.06 eV (12% of ωB97M-V's).", "of_which_eV": {"zero-point": -0.18, "spin–orbit": 0.0}, "dissociation_energy_of_CrO2(OH)2⁺_into_these_in_ωB97M-V_eV": 6.51}, {"dissociative attachment": "e⁻ + CrO2(OH)2 → CrO(OH)2 + O⁻", "eV": {"ωB97M-V": 2.36, "PBE0-D3(BJ)": 2.64, "r²SCAN-D4": 3.65, "B2GP-PLYP-D3(BJ)": 4.64, "CCSD(T)": 3.46}, "agreement": "They agree on its sign, and span 2.28 eV (97% of ωB97M-V's).", "of_which_eV": {"zero-point": -0.18, "spin–orbit": 0.0}, "dissociation_energy_of_CrO2(OH)2⁻_into_these_in_ωB97M-V_eV": 5.34}]}, {"parts": [{"species": "CrO2(OH)", "name": "hydroxodioxochromium", "spins": {"CrO2(OH)": "doublet", "CrO2(OH)⁺": "singlet", "CrO2(OH)⁻": "triplet"}, "in_ωB97M-V_eV": {"adiabatic ionisation energy": 10.44, "adiabatic electron affinity": 2.79}}, {"species": "OH", "name": "hydroxyl radical", "spins": {"OH": "doublet", "OH⁺": "triplet", "OH⁻": "singlet"}, "in_ωB97M-V_eV": {"adiabatic ionisation energy": 12.98, "adiabatic electron affinity": 1.7}}], "thresholds": [{"bond dissociation energy at 0 K": "CrO2(OH)2 → CrO2(OH) + OH", "eV": {"ωB97M-V": 3.19, "PBE0-D3(BJ)": 3.28, "r²SCAN-D4": 3.79, "B2GP-PLYP-D3(BJ)": 6.22, "CCSD(T)": 3.83}, "agreement": "They agree on its sign, and span 3.03 eV (95% of ωB97M-V's).", "of_which_eV": {"zero-point": -0.19, "spin–orbit": 0.0}}, {"dissociative ionisation": "e⁻ + CrO2(OH)2 → CrO2(OH)⁺ + OH + 2 e⁻", "eV": {"ωB97M-V": 13.63, "PBE0-D3(BJ)": 13.65, "r²SCAN-D4": 13.78, "B2GP-PLYP-D3(BJ)": 13.37, "CCSD(T)": 13.66}, "agreement": "They agree on its sign, and span 0.41 eV (3% of ωB97M-V's).", "of_which_eV": {"zero-point": -0.16, "spin–orbit": 0.0}, "dissociation_energy_of_CrO2(OH)2⁺_into_these_in_ωB97M-V_eV": 2.52}, {"dissociative ionisation": "e⁻ + CrO2(OH)2 → CrO2(OH) + OH⁺ + 2 e⁻", "eV": {"ωB97M-V": 16.16, "PBE0-D3(BJ)": 16.24, "r²SCAN-D4": 16.78, "B2GP-PLYP-D3(BJ)": 19.15, "CCSD(T)": 16.75}, "agreement": "They agree on its sign, and span 2.99 eV (19% of ωB97M-V's).", "of_which_eV": {"zero-point": -0.23, "spin–orbit": 0.0}, "dissociation_energy_of_CrO2(OH)2⁺_into_these_in_ωB97M-V_eV": 5.06}, {"dissociative attachment": "e⁻ + CrO2(OH)2 → CrO2(OH)⁻ + OH", "eV": {"ωB97M-V": 0.4, "PBE0-D3(BJ)": 0.6, "r²SCAN-D4": 1.5, "B2GP-PLYP-D3(BJ)": 2.34, "CCSD(T)": 1.3}, "agreement": "They agree on its sign, and span 1.94 eV (485% of ωB97M-V's).", "of_which_eV": {"zero-point": -0.23, "spin–orbit": 0.0}, "dissociation_energy_of_CrO2(OH)2⁻_into_these_in_ωB97M-V_eV": 3.39}, {"dissociative attachment": "e⁻ + CrO2(OH)2 → CrO2(OH) + OH⁻", "eV": {"ωB97M-V": 1.48, "PBE0-D3(BJ)": 1.71, "r²SCAN-D4": 2.18, "B2GP-PLYP-D3(BJ)": 4.48, "CCSD(T)": 2.05}, "agreement": "They agree on its sign, and span 3.00 eV (203% of ωB97M-V's).", "of_which_eV": {"zero-point": -0.19, "spin–orbit": 0.0}, "dissociation_energy_of_CrO2(OH)2⁻_into_these_in_ωB97M-V_eV": 4.47}, {"ion pair": "e⁻ + CrO2(OH)2 → CrO2(OH)⁺ + OH⁻ + e⁻", "eV": {"ωB97M-V": 11.92, "PBE0-D3(BJ)": 12.07, "r²SCAN-D4": 12.17, "B2GP-PLYP-D3(BJ)": 11.63, "CCSD(T)": 11.88}, "agreement": "They agree on its sign, and span 0.54 eV (5% of ωB97M-V's).", "of_which_eV": {"zero-point": -0.15, "spin–orbit": 0.0}}]}], "notes": ["Some or all of the channels that give an ion of CrO(OH)2 are missing here, and they may need much less than those given."]}, "structures": [{"species": "CrO2(OH)2", "spin": "singlet", "in_ωB97X-D3(BJ)": {"parts": [{"part": "Cr", "count": 1, "Hirshfeld_charge_e": 0.83}, {"part": "O", "count": 2, "distances_Å": {"Cr–O": 1.54}, "Hirshfeld_charge_e": -0.28}, {"part": "OH", "count": 2, "distances_Å": {"Cr–O": 1.748}, "Hirshfeld_charge_e": -0.13}], "angles_degrees": {"O–Cr–O": [108, 110, 111]}, "zero_point_energy_eV": 0.96, "harmonic_wavenumbers_cm⁻¹": "234 278 307 336 356 378 418 769 770 804 812 1152 1164 3850 3855", "atoms_Å": "Cr 0.000 0.000 0.000; O 0.083 -1.244 -0.904; O 0.553 1.245 -0.719; O -1.678 0.245 0.422; H -1.940 1.166 0.541; O 0.946 -0.246 1.449; H 1.053 -1.167 1.715"}}, {"species": "CrO2(OH)2⁺", "spin": "doublet", "⟨S²⟩_in_ωB97M-V": 0.83, "starts_relaxed": {"by the learned potential": 28, "by DFT": 9}, "in_ωB97X-D3(BJ)": {"parts": [{"part": "Cr", "count": 1, "Hirshfeld_charge_e": 0.98, "Hirshfeld_spin": -0.3}, {"part": "O", "count": 1, "distances_Å": {"Cr–O": 1.686}, "Hirshfeld_charge_e": -0.02, "Hirshfeld_spin": 0.95}, {"part": "O", "count": 1, "distances_Å": {"Cr–O": 1.518}, "Hirshfeld_charge_e": -0.07, "Hirshfeld_spin": 0.35}, {"part": "OH", "count": 2, "distances_Å": {"Cr–O": 1.675}, "Hirshfeld_charge_e": 0.06, "Hirshfeld_spin": 0.0}], "angles_degrees": {"O–Cr–O": [100, 110, 113]}, "zero_point_energy_eV": 0.904, "harmonic_wavenumbers_cm⁻¹": "245 261 282 286 299 394 411 651 695 712 862 951 1081 3720 3734", "atoms_Å": "Cr 0.000 0.000 0.000; O -0.009 -1.175 -1.209; O 0.814 1.077 -0.694; O -1.563 0.483 0.357; H -2.068 1.232 -0.008; O 0.733 -0.594 1.383; H 1.665 -0.524 1.659"}}, {"species": "CrO2(OH)2⁻", "spin": "doublet", "⟨S²⟩_in_ωB97M-V": 0.77, "starts_relaxed": {"by the learned potential": 28, "by DFT": 8}, "in_ωB97X-D3(BJ)": {"parts": [{"part": "Cr", "count": 1, "Hirshfeld_charge_e": 0.61, "Hirshfeld_spin": 1.0}, {"part": "O", "count": 2, "distances_Å": {"Cr–O": 1.586}, "Hirshfeld_charge_e": -0.47, "Hirshfeld_spin": -0.04}, {"part": "OH", "count": 1, "distances_Å": {"Cr–O": 1.851}, "Hirshfeld_charge_e": -0.33, "Hirshfeld_spin": 0.04}, {"part": "OH", "count": 1, "distances_Å": {"Cr–O": 1.838}, "Hirshfeld_charge_e": -0.33, "Hirshfeld_spin": 0.03}], "angles_degrees": {"O–Cr–O": [93, 110, 111, 112, 117]}, "zero_point_energy_eV": 0.907, "harmonic_wavenumbers_cm⁻¹": "124 221 253 278 299 320 378 623 652 803 841 1037 1039 3866 3890", "atoms_Å": "Cr 0.000 0.000 0.000; O -0.036 -1.145 -1.097; O 0.498 1.429 -0.479; O -1.645 0.157 0.835; H -2.287 0.568 0.251; O 0.850 -0.549 1.534; H 0.189 -0.524 2.234"}}], "notes_on_the_results": {"doubts": ["ωB97M-V is 1.10 eV from CCSD(T) for e⁻ + CrO2(OH)2 → CrO(OH)2 + O⁻ (and over 0.35 eV for the adiabatic electron affinity, the vertical electron affinity, the anion's vertical detachment energy and 6 more thresholds), so the main value is unsure.", "CCSD(T) is unsure, since its triples move it by 1.86 eV for e⁻ + CrO2(OH)2 → CrO(OH)2 + O⁺ + 2 e⁻ (and over 0.6 eV for the adiabatic electron affinity, the vertical electron affinity, the anion's vertical detachment energy and 6 more thresholds).", "The double hybrid lies 2.43 eV outside the other functionals' range for CrO2(OH)2 → CrO2(OH) + OH (and over 0.6 eV for the vertical electron affinity, the adiabatic electron affinity, the anion's vertical detachment energy, the vertical ionisation energy, the adiabatic ionisation energy and 6 more thresholds). Either side may be wrong, as where one determinant describes a species badly.", "In the reference determinant of CCSD(T), CrO2(OH)2⁺ is a mixture of spins (⟨S²⟩ is 1.10, against 0.75 for a pure doublet), which makes CCSD(T) and B2GP-PLYP-D3(BJ) less sure.", "In the reference determinant of B2GP-PLYP-D3(BJ), CrO2(OH)2⁻ is a mixture of spins (⟨S²⟩ is 1.02, against 0.75 for a pure doublet), which makes B2GP-PLYP-D3(BJ) less sure.", "In the reference determinant of B2GP-PLYP-D3(BJ), CrO(OH)2 is a mixture of spins (⟨S²⟩ is 2.23, against 2.00 for a pure triplet), which makes B2GP-PLYP-D3(BJ) less sure.", "In the reference determinant of CCSD(T), CrO2(OH) is a mixture of spins (⟨S²⟩ is 1.05, against 0.75 for a pure doublet), which makes CCSD(T) and B2GP-PLYP-D3(BJ) less sure.", "In the reference determinant of CCSD(T), CrO2(OH)2⁺ at the neutral's structure is a mixture of spins (⟨S²⟩ is 1.08, against 0.75 for a pure doublet), which makes CCSD(T) and B2GP-PLYP-D3(BJ) less sure."]}, "run_times": ["ωB97X-D3(BJ) relaxations of a neutral species, with its vibrations, and its single points in four functionals and with spin–orbit coupling, and its ions at that structure, its Hartree–Fock orbitals and its dipole in small fields, in PySCF, 4 runs (1 to 7 atoms): 21 to 634 s each on 4 vCPUs (AMD EPYC).", "CCSD(T) in a quadruple-zeta basis, in PySCF, 13 runs (5 to 7 atoms): 103 to 1,355 s each on 16 vCPUs (AMD EPYC, Intel Xeon).", "search over the ions' shapes, conformers and spins, with the learned potential OrbMol-v2, 2 runs (5 to 7 atoms): 27 to 34 s each on 4 vCPUs (AMD EPYC).", "ωB97X-D3(BJ) relaxations of a cation, with its vibrations, and its single points in four functionals and with spin–orbit coupling, in PySCF, 4 runs (1 to 7 atoms): 7 to 1,262 s each on 4 vCPUs (AMD EPYC).", "ωB97X-D3(BJ) relaxations of an anion, with its vibrations, and its single points in four functionals and with spin–orbit coupling, in PySCF, 4 runs (1 to 7 atoms): 10 to 1,735 s each on 4 vCPUs (AMD EPYC).", "search over shapes, conformers and spins, with the learned potential OrbMol-v2 (6 atoms): 33 s on 4 vCPUs (AMD EPYC).", "ωB97X-D3(BJ) relaxations of a neutral species, with its vibrations, and its single points in four functionals and with spin–orbit coupling, in PySCF (6 atoms): 807 s on 4 vCPUs (AMD EPYC).", "CCSD(T) in a quadruple-zeta basis, in PySCF, 6 runs (1 to 2 atoms): 5 to 10 s each on 4 vCPUs (AMD EPYC)."]}